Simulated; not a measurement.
{"formula": "Ti3PSe3", "space_group": "I4_132", "property": "relaxed structure and formation energy", "method": {"name": "r²SCAN", "program": "dft", "known_error": "On compounds other than oxides and halides in our tests, it missed measured formation enthalpies by 0.06 eV per atom and volumes by 1.6% on average. Its competing phases and elements may have used any of our builds. Put on one zero, their energies agreed within 0.13 meV per atom in nine of ten, but about one magnetic run in fifty ended in another state."}, "notes": ["A learned potential took the relaxation's first steps, and DFT finished it. No distortion of lower symmetry was looked for, except any that an order of spins or orbitals brings, so the crystal may be unstable against one.", "The hull is built from a list of measured and predicted phases of these elements, in the same method. Most of those were relaxed by a learned potential and then loosely by DFT, which in a few left the potential's cell as it was.", "In our tests the cohesive energies of 22 transition metals missed by 0.4 eV per atom on average, and a compound carries its elements' errors in proportion.", "Our list of phases has no other structure of this formula, so none was compared."], "caution": "Some of these results are doubtful; see the notes after them.", "values": {"formation_energy_eV_per_atom": -1.328, "energy_above_hull_meV_per_atom": 19, "cohesive_energy_eV_per_atom": 4.9, "band_gap_eV": 0.0, "states_at_fermi_level_per_eV_per_atom": 0.27, "unenhanced_sommerfeld_coefficient_mJ_per_K2_per_mol_of_atoms": 0.63, "density_g_per_cm3": 5.17, "volume_Å3_per_atom": 18.87, "magnetic_order": "none", "dimensions_of_bonding": 3, "is_polar": false, "nearest_neighbours_Å": {"Ti–P": 2.43, "Ti–Se": 2.57}, "neighbours": {"Ti": "2 P at 2.43 Å, 4 Se (2 at 2.57 and 2 at 2.67 Å) and 1 Ti at 3.25 Å [TiP₂Se₄ octahedron, angles 84 to 96°]", "P": "6 Ti at 2.43 Å", "Se": "4 Ti (2 at 2.57 and 2 at 2.67 Å)"}, "lowest_mixture_of_other_formulas": [{"formula": "Ti2Se3", "space_group": "P2_1/m", "share_of_atoms": 0.714, "formation_energy_eV_per_atom": -1.359, "structure_is_from": "OQMD"}, {"formula": "TiP", "space_group": "P6_3/mmc", "share_of_atoms": 0.286, "formation_energy_eV_per_atom": -1.314, "structure_is_from": "the Materials Project"}], "energy_above_that_mixture_meV_per_atom": 19}, "structure": {"cell": {"a": 10.186}, "sites": [["Ti", "24g", 0.125, 0.1128, 0.3628], ["P", "8a", 0.125, 0.125, 0.125], ["Se", "24h", 0.125, 0.3766, 0.8734]], "relaxed_in": "r²SCAN", "before_relaxation": {"source": "a calculated one from the Alexandria database", "space_group": "I4_132", "cell": {"a": 10.182}, "sites": [["Ti", "24g", 0.125, 0.1133, 0.3633], ["P", "8a", 0.125, 0.125, 0.125], ["Se", "24h", 0.125, 0.3784, 0.8716]]}}, "notes_on_the_results": {"notes": ["The states at the Fermi level are averaged over about 0.1 eV. Its bands overlap so little that this average may be what gives it most of them, so they and the Sommerfeld coefficient are only rough.", "Through its 2 P and 4 Se, Ti shares edges with 9 Ti, and corners with 4 Ti (Ti–P/Se–Ti 175 to 176°).", "The formation energy is relative to ω-Ti (lower in r²SCAN than its usual form), black P (measured enthalpies usually start from red P or else from white P, which lies higher) and trigonal Se.", "No lower state came from starting with parallel spins.", "It has no gap, as the valence and conduction bands overlap, by at least 0.03 eV."]}, "run_times": {"relaxation_and_ground_state": ["The learned potential PET-MAD, first guess at the structure, which DFT may not use (28 atoms): 13 s on 4 vCPUs (AMD EPYC).", "r²SCAN single point, 2 runs (28 atoms): 21 s (4×4×4 k-mesh, light settings) and 48 s (3×3×3 k-mesh, spin-polarised) on 4 vCPUs (Intel Xeon).", "r²SCAN single point, 3 runs (28 atoms): from 8 s (4×4×4 k-mesh, spin-polarised, light settings) to 34 s (6×6×6 k-mesh) on 16 vCPUs, summing to 65 s.", "r²SCAN relaxation (28 atoms, 5×5×5 k-mesh, 5 steps): 12 s on 16 vCPUs (AMD EPYC).", "r²SCAN single point with band energies, 4 runs (28 atoms, 5×5×5 k-mesh): from 10 s (bands at 15 k-points) to 76 s (bands at 77 k-points) on 16 vCPUs, summing to 2.2 min.", "Together these used 61 vCPU-minutes."]}}